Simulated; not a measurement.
{"formula": "Ca2NiB10", "space_group": "Pbam", "property": "relaxed structure and formation energy", "method": {"name": "r²SCAN", "program": "dft", "known_error": "On alloys and other crystals with few anions or none in our tests, it missed measured formation enthalpies by 0.05 eV per atom and volumes by 1.5% on average. Its competing phases and elements may have used any of our builds. Put on one zero, their energies agreed within 0.13 meV per atom in nine of ten, but about one magnetic run in fifty ended in another state."}, "notes": ["A learned potential took the relaxation's first steps, and DFT finished it. No distortion of lower symmetry was looked for, except any that an order of spins or orbitals brings, so the crystal may be unstable against one.", "The hull is built from a list of measured and predicted phases of these elements, in the same method. Most of those were relaxed by a learned potential and then loosely by DFT, which in a few left the potential's cell as it was.", "In our tests the cohesive energies of 22 transition metals missed by 0.4 eV per atom on average, and a compound carries its elements' errors in proportion.", "The states at the Fermi level are averaged over about 0.1 eV.", "A label such as B1 counts that element's sites, in the structure's order.", "The formation energy is relative to fcc Ca, ferromagnetic fcc Ni and α-rhombohedral B.", "Our list of phases has no other structure of this formula, so none was compared."], "values": {"formation_energy_eV_per_atom": -0.457, "energy_above_hull_meV_per_atom": 7, "cohesive_energy_eV_per_atom": 5.9, "band_gap_eV": 0.0, "states_at_fermi_level_per_eV_per_atom": 0.06, "unenhanced_sommerfeld_coefficient_mJ_per_K2_per_mol_of_atoms": 0.15, "density_g_per_cm3": 3.17, "volume_Å3_per_atom": 9.97, "magnetic_order": "none", "dimensions_of_bonding": 3, "is_polar": false, "nearest_neighbours_Å": {"B–B": 1.67, "Ni–B": 2.07, "Ca–B": 2.85}, "neighbours": {"Ca": "20 B at 2.85 to 3.02 Å and 2 Ni at 3.10 Å", "Ni": "8 B (2 at 2.07, 4 at 2.08 and 2 at 2.13 Å) and 4 Ca at 3.10 Å", "B1": "4 B (1 at 1.67, 1 at 1.73 and 2 at 1.77 Å), 1 Ni at 2.07 Å and 4 Ca (2 at 2.85 and 2 at 3.02 Å)", "B2": "4 B (1 at 1.70, 1 at 1.75 and 2 at 1.77 Å), 1 Ni at 2.13 Å and 4 Ca (2 at 2.89 and 2 at 2.94 Å)", "B3": "5 B at 1.67 to 1.75 Å and 4 Ca (2 at 2.90 and 2 at 2.97 Å)", "B4": "4 B (1 at 1.69, 1 at 1.74 and 2 at 1.77 Å), 1 Ni at 2.08 Å and 4 Ca (1 at 2.90, 1 at 2.92 and 2 at 2.95 Å)"}, "shortest_distances_of_other_pairs_Å": {"Ca–Ca": 3.7}, "lowest_mixture_of_other_formulas": [{"formula": "CaB6", "space_group": "Pm-3m", "share_of_atoms": 0.808, "formation_energy_eV_per_atom": -0.477, "structure_is_from": "the Materials Project"}, {"formula": "CaNi2B2", "space_group": "C2/c", "share_of_atoms": 0.192, "formation_energy_eV_per_atom": -0.413, "structure_is_from": "our own calculations"}], "energy_above_that_mixture_meV_per_atom": 7}, "structure": {"cell": {"a": 5.584, "b": 11.112, "c": 4.176}, "sites": [["Ca", "4g", 0.1911, 0.3642, 0], ["Ni", "2b", 0, 0, 0.5], ["B", "4h", 0.0251, 0.186, 0.5], ["B", "4h", 0.1275, 0.5417, 0.5], ["B", "4h", 0.1668, 0.6984, 0.5], ["B", "8i", 0.1961, 0.1125, 0.2022]], "relaxed_in": "r²SCAN", "before_relaxation": {"source": "a calculated one from the Alexandria database", "space_group": "Pbam", "cell": {"a": 5.61, "b": 11.168, "c": 4.182}, "sites": [["Ca", "4g", 0.1918, 0.3644, 0], ["Ni", "2b", 0, 0, 0.5], ["B", "4h", 0.0282, 0.187, 0.5], ["B", "4h", 0.1261, 0.542, 0.5], ["B", "4h", 0.1638, 0.6983, 0.5], ["B", "8i", 0.1976, 0.1128, 0.2016]]}}, "notes_on_the_results": {"notes": ["No moments survive from a start with parallel spins.", "It has no gap, as the valence and conduction bands overlap, by at least 0.38 eV."]}, "run_times": {"relaxation_and_ground_state": ["The learned potential PET-OMat, first guess at the structure, which DFT may not use (26 atoms): 16 s on 4 vCPUs (AMD EPYC).", "r²SCAN single point, 2 runs (26 atoms): 17 s (140 k-points, light settings) and 21 s (32 k-points, spin-polarised) on 4 vCPUs (AMD EPYC).", "r²SCAN single point, 2 runs (26 atoms): 11 s (140 k-points, spin-polarised, light settings) and 15 s (378 k-points) on 16 vCPUs (AMD EPYC).", "r²SCAN relaxation (26 atoms, 168 k-points, 7 steps): 19 s on 16 vCPUs (AMD EPYC).", "r²SCAN single point with band energies, 4 runs (26 atoms, 180 k-points): from 7 s (bands at 14 k-points) to 30 s (bands at 517 k-points) on 16 vCPUs (AMD EPYC), summing to 65 s.", "Together these used 33 vCPU-minutes."]}}